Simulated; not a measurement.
{"formula": "Ta5Rh4Ir", "space_group": "P4/mmm", "property": "Bader charges", "method": {"name": "r²SCAN, with Bader's analysis of the density", "program": "our DFT code", "known_error": "In our tests on over 100 crystals, our DFT code's and VASP's mean charges of an element differed by 0.01 e in the median, and by about 0.3 e at most, in perchlorates, where our DFT code's match a calculation with all the electrons."}, "notes": ["Sites are numbered by element in the order of the structure's list, and are given only where an element's atoms differ by 0.05 e or more.", "A Bader charge is not an oxidation state: in a salt it's usually smaller, and in an alloy it also counts how the atoms share the space.", "Our own script averages the atoms' charges, and gives any maximum of the density on a bond between two like atoms of a non-metal or metalloid to those atoms.", "Electrons between the atoms, as in an electride, count as an atom's unless the density has a maximum there.", "The values leave out spin–orbit coupling."], "structure": {"cell": {"a": 2.863, "c": 19.103}, "sites": [["Ta", "1a", 0, 0, 0], ["Ta", "2g", 0, 0, 0.1995], ["Ta", "2g", 0, 0, 0.3996], ["Rh", "2h", 0.5, 0.5, 0.1001], ["Rh", "2h", 0.5, 0.5, 0.299], ["Ir", "1d", 0.5, 0.5, 0.5]], "relaxed_in": "r²SCAN", "starting_structure": "a calculated one from the Alexandria database"}, "values": {"mean_charges_e": {"Ta": 1.13, "Rh": -1.09, "Ir": -1.3}, "charges_of_unlike_sites_e": {"Ta1": 1.08, "Ta2": 1.09, "Ta3": 1.19}, "mean_basin_volumes_Å3": {"Ta": 13.6, "Rh": 17.5, "Ir": 18.8}}, "ground_state": {"method": "r²SCAN", "program": "our DFT code", "energy_above_hull_meV_per_atom": 64, "magnetic_order": "none"}, "run_times": {"this_property": ["Our DFT code, r²SCAN single point with Bader charges (10 atoms, 576 k-points): 26 s on 4 vCPUs (AMD EPYC)."]}}